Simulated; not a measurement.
{"reaction": "RuCl4 → RuCl3 + Cl", "what": "Loss of Cl from ruthenium tetrachloride as a radical, in the gas", "about": "Each species is calculated as one uncharged molecule in vacuum, in its lowest form found, whatever its form in a real solid, liquid or vapour. Molecules are chosen to fill series, and some have never been made.", "series": ["Loss of Cl from MCl4 as a radical, in the gas", "Loss of X from RuX4 as a radical, in the gas", "Loss of Cl from RuClₙ as a radical, in the gas"], "method": {"program": "The DFT code, in Gaussian basis sets, with all electrons and scalar relativity (X2C).", "structures": "Shapes, conformers and spins were searched with the learned potential OrbMol-v2. The lowest few of each spin were then relaxed in PBE0-D3(BJ), which also gave the harmonic vibrations. That used x2c-TZVPPall on C and H, and the energies' basis on other atoms.", "energies": "Single points on those structures, each with a search for lower electronic states, in x2c-TZVPPall (quadruple zeta from K on) with added diffuse functions, and with no counterpoise correction. Open shells are unrestricted, and so is a singlet where that lowers it. Each species has the spin that is lowest in ωB97M-V, which is the main method. ωB97M(2) is a double hybrid. Its second-order term can fail badly for a partly filled d shell, above all in the first row.", "CCSD(T)": "On restricted Hartree–Fock orbitals, in x2c-TZVPPall, plus MP2's change on going to x2c-QZVPPall with added diffuse functions. Hf to Hg instead have cc-pwCVTZ-PP and cc-pwCVQZ-PP, with core potentials. The valence is correlated, with any shells just under it, and the rest is frozen. It isn't extrapolated to a complete basis. Where CCSD(T)'s reference wasn't Hartree–Fock's lowest determinant, both runs of MP2 kept that reference, by maximum overlap. ", "thermal_terms": "An ideal gas at 1 bar, of rigid rotors with PBE0-D3(BJ)'s unscaled harmonic vibrations. The entropy of modes under about 100 cm⁻¹ is damped by Grimme's formula. Only one conformer counts, so entropies and free energies of floppy molecules are rough. All the methods share these terms, and the spin–orbit shift.", "charges_and_bond_orders": "Intrinsic charges and spin populations come from the DFT code's own form of intrinsic atomic orbitals, and bond orders are Wiberg–Mayer indices in similar orbitals.", "spin_orbit_coupling": "Its shift is that of self-consistent two-component PBE0, in a triple-zeta basis with spin–orbit core potentials on heavy atoms. A light degenerate radical has its first-order lowering instead, and a free F, Cl or Br atom has its hydride's shift plus that lowering (an atom's from the DFT code's built-in PBE atom)."}, "check_against_measurements": "This reaction counts as unchecked, as the check had too few cases like it. On 30 measured transition metals' bond enthalpies (nearly all to F, Cl or methyl, and none of them to Zr or Hf), ωB97M-V is off by a mean of 18 kJ/mol (4.8%), and passes the marks that were set beforehand.", "check_of_the_search": "Of 139 random reactions that were searched again, with 2.5 times the effort and other random starts, 0 of 263 species and 2 of 32 saddles came out over 4 kJ/mol lower. The largest fall in a barrier was 41 kJ/mol (13%). The reaction enthalpies moved by a mean of 0.1 kJ/mol (0.04%). That leaves out 1 whose repeat hadn't ended.", "doubts": ["Some of these results are doubtful; see the notes after them."], "products_less_reactants": {"enthalpy_at_298_K_kJ_per_mol": {"ωB97M-V": 232.9, "PBE0-D3(BJ)": 237.4, "r²SCAN-D4": 254.3, "ωB97M(2)": 256.6, "CCSD(T)": 228.6}, "agreement": "The 5 values agree on its sign. They span 28 kJ/mol, or 12% of ωB97M-V's.", "its_parts_kJ_per_mol": {"ωB97M-V electronic energy": 238.0, "spin–orbit shift": -2.8, "PBE0-D3(BJ) zero-point energy": -4.1, "heating to 298 K": 1.8}, "PBE0-D3(BJ)_entropy_at_298_K_J_per_mol_K": 156, "ωB97M-V_Gibbs_energy_at_1_bar_kJ_per_mol": {"298 K": 187, "500 K": 154, "700 K": 121}, "D3(BJ)_dispersion's_part_of_PBE0's_value_kJ_per_mol": 9.1}, "the_broken_bond_in_PBE0-D3(BJ)": {"ligand": "Cl", "distances_Å": {"Ru–Cl": 2.17}, "bond_order": 0.92, "relaxed_force_constant_N_per_m": 290, "ligand's_intrinsic_charge_e": -0.24, "ligand's_Bader_charge_e": -0.33, "electronic_energy_to_part_the_unrelaxed_fragments_kJ_per_mol": 308, "their_relaxation_afterwards_kJ_per_mol": {"the rest": -65, "the ligand": 0}}, "ceilings_on_the_rate": {"method": "A rough ceiling, as no path was searched: the equilibrium constant, times the rate at which the two products would rejoin if every collision of hard spheres 5 Å across did so, and at most kT/h. A barrier to rejoining, a change of spin or the need to line up makes the real rate lower, perhaps by powers of ten. It's the forward rate alone, in the high-pressure limit, so a small molecule at a reactor's pressure can be far slower, and a surface far faster. The rates aren't checked against measurements, and an error of 10 kJ/mol changes one 8-fold at 300 °C. The methods share their entropies, whose error can be tenfold too, and isn't in the spread.", "200 °C": {"log10_of_the_rate_per_s": {"ωB97M-V": -7.6, "PBE0-D3(BJ)": -8.1, "r²SCAN-D4": -10.0, "ωB97M(2)": -10.3, "CCSD(T)": -7.2}, "spread_across_methods_in_powers_of_ten": 3.1, "in_ωB97M-V": {"set_by": "the products' parting", "ΔH_kJ_per_mol": 233, "log10_of_the_prefactor_of_exp(−ΔH/RT)_per_s": 18.1}}, "300 °C": {"log10_of_the_rate_per_s": {"ωB97M-V": -3.2, "PBE0-D3(BJ)": -3.6, "r²SCAN-D4": -5.1, "ωB97M(2)": -5.3, "CCSD(T)": -2.8}, "spread_across_methods_in_powers_of_ten": 2.6, "in_ωB97M-V": {"set_by": "the products' parting", "ΔH_kJ_per_mol": 233, "log10_of_the_prefactor_of_exp(−ΔH/RT)_per_s": 18.1}}, "400 °C": {"log10_of_the_rate_per_s": {"ωB97M-V": 0.0, "PBE0-D3(BJ)": -0.3, "r²SCAN-D4": -1.7, "ωB97M(2)": -1.8, "CCSD(T)": 0.3}, "spread_across_methods_in_powers_of_ten": 2.2, "in_ωB97M-V": {"set_by": "the products' parting", "ΔH_kJ_per_mol": 233, "log10_of_the_prefactor_of_exp(−ΔH/RT)_per_s": 18.1}}}, "species": [{"species": "RuCl4", "name": "ruthenium tetrachloride", "formula": "Cl4Ru", "spin": "singlet", "spins_tried": ["singlet", "triplet", "quintet"], "electronic_energies_of_other_low_spins_over_this_one_kJ_per_mol": {"quintet": {"ωB97M-V": 29.4, "PBE0-D3(BJ)": 6.0, "r²SCAN-D4": -5.1, "ωB97M(2)": 38.0}, "triplet": {"ωB97M-V": 32.6, "PBE0-D3(BJ)": 21.1, "r²SCAN-D4": 17.5, "ωB97M(2)": 37.2}}, "starts_relaxed": {"by the learned potential": 54, "by DFT, until clearly higher": 15}, "in_PBE0-D3(BJ)": {"bonds_to_the_centre": [{"ligand": "Cl", "count": 4, "distances_Å": {"Ru–Cl": 2.17}, "bond_order": 0.92, "relaxed_force_constant_N_per_m": 290, "ligand's_intrinsic_charge_e": -0.24}], "angles_degrees": {"Cl–Ru–Cl": [109, 110]}, "centre's_charge_e": {"intrinsic": 0.96, "Bader": 1.3}, "dipole_moment_D": 0.0, "highest_filled_level_eV": -7.86, "orbital_gap_eV": 3.41, "zero_point_energy_kJ_per_mol": 13.1, "entropy_at_298_K_J_per_mol_K": 363, "strongest_harmonic_infrared_bands_[cm⁻¹,km/mol]": [[441, 194]], "atoms_Å": "Ru 0.000 0.000 0.000; Cl -0.236 0.260 2.141; Cl -1.659 -1.163 -0.778; Cl 0.035 1.943 -0.965; Cl 1.863 -1.037 -0.402"}}, {"species": "RuCl3", "name": "ruthenium trichloride", "formula": "Cl3Ru", "spin": "quartet", "⟨S²⟩_in_ωB97M-V": 3.768, "spins_tried": ["doublet", "quartet", "sextet"], "electronic_energies_of_other_low_spins_over_this_one_kJ_per_mol": {"sextet": {"ωB97M-V": 38.8, "PBE0-D3(BJ)": 29.3, "r²SCAN-D4": 30.5, "ωB97M(2)": 42.1}, "doublet": {"ωB97M-V": 37.7, "PBE0-D3(BJ)": 43.3, "r²SCAN-D4": 49.8, "ωB97M(2)": 35.3}}, "starts_relaxed": {"by the learned potential": 54, "by DFT, until clearly higher": 15}, "in_PBE0-D3(BJ)": {"bonds_to_the_centre": [{"ligand": "Cl", "count": 1, "distances_Å": {"Ru–Cl": 2.165}, "bond_order": 1.06, "relaxed_force_constant_N_per_m": 272, "ligand's_intrinsic_charge_e": -0.22}, {"ligand": "Cl", "count": 2, "distances_Å": {"Ru–Cl": 2.204}, "bond_order": 0.86, "relaxed_force_constant_N_per_m": 256, "ligand's_intrinsic_charge_e": -0.36}], "angles_degrees": {"Cl–Ru–Cl": [105, 151]}, "centre's_charge_e": {"intrinsic": 0.94, "Bader": 1.19}, "centre's_intrinsic_spin_population": 2.42, "dipole_moment_D": 0.6, "highest_filled_level_eV": -7.97, "orbital_gap_eV": 3.34, "zero_point_energy_kJ_per_mol": 9.0, "entropy_at_298_K_J_per_mol_K": 353, "strongest_harmonic_infrared_bands_[cm⁻¹,km/mol]": [[106, 1], [376, 2], [422, 50], [434, 138]], "atoms_Å": "Ru 0.000 0.000 0.000; Cl -0.493 1.123 -1.784; Cl -1.819 0.102 1.240; Cl 2.072 -0.678 -0.325"}}, {"species": "Cl", "name": "chlorine atom", "formula": "Cl", "smiles": "[Cl]", "spin": "doublet", "⟨S²⟩_in_ωB97M-V": 0.752}], "notes_on_the_results": {"doubts": ["The methods disagree on the spin of RuCl4: the quintet is lower in r²SCAN-D4. Every value is for the singlet.", "The DFT code warned of RuCl3 in CCSD(T) (reference not lowest), so that method's value is less sure."]}, "run_times": ["search over shapes, conformers and spins, with the learned potential OrbMol-v2, 2 runs (4 to 5 atoms): 25 to 38 s each on 4 vCPUs (AMD EPYC).", "PBE0-D3(BJ) relaxations and vibrations, in the DFT code, 3 runs (1 to 5 atoms): 5 to 4,561 s each on 4 vCPUs (AMD EPYC, Intel Xeon).", "single points in four functionals, with PBE0's charges and bond orders, in the DFT code, 7 runs (1 to 5 atoms): 7 to 510 s each on 4 vCPUs (AMD EPYC, Intel Xeon).", "PBE0 single points without and with spin–orbit coupling, in the DFT code, 3 runs (2 to 5 atoms): 3 to 50 s each on 4 vCPUs (AMD EPYC).", "CCSD(T) in a triple-zeta basis, and MP2 in a quadruple-zeta one, in the DFT code, 3 runs (4 to 5 atoms): 98 to 356 s each on 8 vCPUs (AMD EPYC).", "CCSD(T) in a triple-zeta basis, and MP2 in a quadruple-zeta one, in the DFT code (1 atoms): 4 s on 4 vCPUs (AMD EPYC).", "PBE0-D3(BJ) single points of the two unrelaxed fragments, in the DFT code (4 atoms): 28 s on 4 vCPUs (AMD EPYC)."]}